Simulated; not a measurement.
{"formula": "Cu2CdGeTeSe3", "space_group": "Cm", "property": "point defect", "of": {"defect": "Se on Te's site"}, "method": {"name": "HSE06 supercell at one k-point, with the atoms held where r²SCAN+rVV10 left them after a search in PBEsol, and corrected for its size", "program": "VASP 6.6.1, with our DFT code for the band gap and the permittivities, and pydefect 0.10.1 for the correction"}, "notes": ["An electron that might trap itself beside it wasn't sought. Only the nearest neighbours are listed, so longer bonds may be left out.", "The remaining notes are on the crystal's structure and ground state.", "The ground state's two gaps alone don't show whether spin–orbit coupling has inverted the bands.", "r²SCAN+rVV10 puts Cu's and Ag's filled d levels too high, so such a compound's gap is typically 0.6 to 1.1 eV too narrow, and can close."], "caution": "Some of these results are doubtful; see the notes after them.", "structure": {"cell": {"a": 8.29, "b": 8.259, "c": 6.937, "beta": 125.91}, "sites": [["Cu", "4b", 0, 0.2365, 0], ["Cd", "2a", 0.4921, 0, 0.4749], ["Ge", "2a", 0.978, 0, 0.4824], ["Te", "2a", 0.3632, 0, 0.7678], ["Se", "2a", 0.8868, 0, 0.7536], ["Se", "4b", 0.3545, 0.2704, 0.2157]], "relaxed_in": "r²SCAN+rVV10", "starting_structure": "a calculated one from the Open Quantum Materials Database"}, "values": {"host_band_gap_eV": 0.8, "stable_charges": [0], "transition_levels": []}, "ground_state": {"method": "r²SCAN+rVV10", "program": "our DFT code", "energy_above_hull_meV_per_atom": 17, "magnetic_order": "none"}, "notes_on_the_results": {"notes": ["Charges from +2 to −2 were calculated, in a supercell of 48 atoms whose images lie 10.8 Å apart. There, at one mean-value k-point, away from Γ, VASP relaxed 15 defect structures with PBEsol, and then, with r²SCAN+rVV10, the best at each charge that the defect held. A relaxation stops, often at its first step in the second functional, once it is predicted to gain under 4 meV more in the first or 8 meV in the second, and that gain is counted. One that runs out of steps may have up to 50 meV left. The size correction (after Kumagai and Oba) uses a static permittivity of 12.7 to 13.5 by axis, from our DFT code's perturbation theory with r²SCAN. That functional gives this crystal a direct gap of only 0.16 eV, so the permittivity is a rough one, from a coarse k-mesh that avoids the points of high symmetry.", "VASP then ran HSE06 on one of the defect's structures and on the perfect cell, with the atoms held. Those are the states that were stable in r²SCAN or might become so, and the hybrid hasn't tested any other charge. The valence-band top is the perfect cell's highest level, moved by r²SCAN's step from its k-point to the true top, and the gap of 0.8 eV is HSE06's by our DFT code. These values leave out spin–orbit coupling, which narrows the ground state's gap by 0.07 eV.", "The defect is neutral at every Fermi level, with no level found in the gap. No positive state was found to be stable in the gap. No negative state was found to be stable in the gap.", "Counting from the valence-band top, the study from r²SCAN+rVV10's energies, in the same gap, has no level in the gap.", "At a charge of 0, it has 2 Cu at 2.42 Å, 1 Ge at 2.42 Å and 1 Cd at 2.66 Å, where Te had 2 Cu at 2.54 Å, 1 Ge at 2.59 Å and 1 Cd at 2.80 Å."], "on_the_method": {"known_error": "This sort of defect wasn't checked systematically, but donors' levels deeper than 0.1 eV were 0.3 eV from measured ones on average, and anion vacancies' 0.5 eV."}}, "run_times": {"this_property": ["Our DFT code, r²SCAN single point, 2 runs (8 atoms): 12 s (60 k-points) and 26 s (200 k-points) on 4 vCPUs (AMD EPYC).", "Our DFT code, r²SCAN single point with band energies (8 atoms, 128 k-points, bands at 172 k-points): 19 s on 16 vCPUs (AMD EPYC).", "Our DFT code, r²SCAN single point with band energies (8 atoms, 128 k-points, bands at 15 k-points): 20 s on 4 vCPUs (AMD EPYC).", "Our DFT code, HSE06 single point with band energies, 2 runs (8 atoms, 75 k-points): 2.6 min (bands at 5 k-points) and 2.8 min (bands at 3 k-points) on 16 vCPUs (AMD EPYC).", "Our DFT code, HSE06 single point (8 atoms, 75 k-points): 73 s on 16 vCPUs (AMD EPYC).", "Our DFT code, r²SCAN single point with band energies (8 atoms, 100 k-points, bands at 4 k-points): 16 s on 4 vCPUs (AMD EPYC).", "Our DFT code, r²SCAN DFPT permittivity and Born charges with their ground state (8 atoms, 45 k-points): 3.2 min on 16 vCPUs (AMD EPYC).", "Our DFT code, r²SCAN DFPT Γ-point phonons with their ground state (8 atoms, 45 k-points): 16 min on 16 vCPUs (AMD EPYC).", "pydefect, finite-size charge corrections, 13 runs: 2 s each on 4 vCPUs (AMD EPYC), summing to 26 s.", "Its runs, timed or not, include those on the perfect crystal, and the semilocal search for the defect's structures."]}}